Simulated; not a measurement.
{"material": "amorphous Ga₁₃In₈Se₇₉", "family": "infrared chalcogenide glasses", "design": {"base": "Se", "second": "Ga", "second_percent": 13, "third": "In", "third_percent": 8, "fourth": null, "fourth_percent": 0}, "nominal_atomic_percent": {"Ga": 13.0, "In": 8.0, "Se": 79.0}, "method": "One cell of this glass. A learned potential (a NEP) made a melt of about 100 atoms at 1400 K. The DFT code then cooled it on r²SCAN+rVV10's own forces, from 1200 to 300 K at 14 K/ps under 0.3 GPa, at Γ, with large-core PAW datasets, a cutoff of 300 eV, a smearing of 0.15 eV, steps of 10 fs and a loose convergence of the electrons. It then relaxed the atoms and the volume at 0 K, with its usual datasets. One cell's values scatter about the glass's. The load was chosen to bring six trial glasses near their measured densities when a learned potential cooled them. So fast a quench leaves more disorder than a real glass has, and the composition may really crystallise or unmix. The DFT code calculated the cells in r²SCAN+rVV10 at Γ, without spin. A cell counts as relaxed if no force is over 0.15 eV/Å. A learned potential proposes how the ions follow a strain or a field, and directions in which it slides are pinned. That can leave one cell's modulus a fifth too high. The moduli are Voigt's averages, an upper bound. Neighbours are counted within 0.4 Å of the sum of their covalent radii but not across four-membered rings, and their means are over the atoms. The mean bond length averages each kind of bond's median. The formation energy is from the elements' crystals, in the same build and at the same cutoff but on their own k-meshes, with no correction. The electrons' responses are plain r²SCAN's. ε∞ and the Born charges are by perturbation theory, on a shifted 2×2×2 mesh. The spectrum is the DFT code's, of independent electrons on a 2×2×2 mesh, with the empty bands raised by HSE06's shift. Tauc's line is fitted where α is 100,000 to 400,000 per cm. The index is at 1550 nm, from that spectrum alone. The index leaves out the defects' absorption, below the Tauc gap or under 0.25 eV in r²SCAN. From that cut up to the foot of the range of Tauc's fit, or to 0.2 eV above the cut if that is higher, ε₂ is capped by a curve of Tauc's form, (1 − cut/E)², which is scaled to meet the spectrum there, so that ε₂ falls to zero with no step. That shape is a choice. The cut, and the share of ε₂ that the cap keeps, are the whole glass's. A nearly gapless cell's index can be a fifth from the others'.", "check_against_measurements": "None of these values has been checked against measurements.", "atoms_in_the_cell": {"Ga": 14, "In": 8, "Se": 81}, "density_g_per_cm3": 4.673, "youngs_modulus_gpa": null, "mean_coordination": 2.738, "mean_bond_length_angstrom": 2.478, "formation_energy_ev_per_atom": -0.267, "static_dielectric_constant": 12.642, "refractive_index": 2.669, "tauc_gap_ev": 1.505, "bulk_modulus_gpa": null, "shear_modulus_gpa": null, "electronic_dielectric_constant": 7.464, "hse06_gap_between_levels_at_gamma_ev": 1.562, "failures": [], "structure_relaxed_by_dft": {"cubic_cell_side_angstrom": 14.336, "positions_angstrom": {"Ga": [[13.899, 13.172, 12.615], [6.141, 10.555, 10.149], [4.143, 7.952, 8.371], [9.569, 0.388, 1.999], [1.138, 6.949, 3.348], [8.897, 2.918, 5.09], [10.109, 13.469, 12.236], [11.693, 3.609, 2.847], [9.563, 9.73, 6.535], [0.514, 10.561, 5.181], [6.622, 13.65, 11.722], [9.291, 13.038, 5.039], [3.553, 5.295, 11.96], [0.764, 8.239, 7.348]], "In": [[1.653, 4.947, 8.809], [4.282, 7.17, 0.531], [1.957, 0.88, 9.319], [13.785, 4.478, 5.613], [11.805, 0.932, 5.563], [3.107, 11.809, 8.208], [9.613, 2.493, 12.419], [12.101, 9.297, 3.493]], "Se": [[7.434, 13.628, 1.907], [10.56, 5.299, 14.335], [0.49, 7.3, 11.694], [3.349, 13.591, 0.026], [13.902, 6.292, 7.904], [13.106, 10.211, 13.563], [6.458, 0.72, 13.693], [11.499, 7.361, 13.761], [2.231, 9.303, 8.986], [10.213, 9.625, 1.763], [4.31, 0.07, 8.377], [1.174, 2.15, 0.926], [8.449, 8.429, 8.293], [7.356, 0.398, 9.738], [1.67, 4.419, 0.806], [2.056, 1.813, 11.732], [3.829, 1.263, 6.364], [12.734, 2.062, 10.414], [8.491, 10.523, 10.505], [8.482, 9.089, 4.53], [5.724, 2.626, 3.865], [10.266, 7.276, 9.312], [4.861, 9.983, 1.132], [7.242, 6.456, 2.944], [4.591, 3.675, 10.551], [12.423, 3.974, 0.619], [10.738, 0.614, 14.076], [1.855, 7.833, 1.217], [14.036, 13.491, 0.626], [11.803, 8.629, 6.107], [4.973, 6.986, 3.321], [5.561, 8.983, 6.721], [0.911, 12.77, 9.529], [6.723, 6.475, 14.117], [13.137, 7.026, 2.605], [7.96, 6.776, 5.168], [6.78, 3.86, 5.569], [11.428, 11.209, 0.531], [13.101, 13.536, 6.978], [13.378, 10.055, 7.191], [8.304, 11.958, 12.528], [3.873, 4.471, 14.251], [9.624, 0.691, 10.37], [1.998, 1.12, 2.878], [0.93, 14.223, 6.315], [5.544, 8.08, 10.446], [13.318, 2.223, 3.922], [12.068, 12.586, 11.066], [14.103, 1.401, 12.265], [5.679, 11.088, 7.753], [11.721, 5.721, 4.227], [7.167, 2.873, 13.079], [12.23, 10.14, 11.38], [1.653, 4.896, 4.368], [3.638, 5.863, 7.472], [7.424, 12.185, 3.856], [12.045, 3.271, 7.28], [9.256, 0.887, 6.296], [9.378, 2.83, 2.679], [6.121, 4.662, 9.037], [10.262, 4.534, 6.328], [12.479, 7.208, 11.58], [5.603, 0.548, 4.934], [11.045, 13.507, 3.429], [8.996, 6.186, 10.924], [13.742, 11.217, 3.283], [1.644, 12.121, 0.694], [1.077, 2.682, 7.73], [4.794, 9.355, 3.398], [1.829, 8.539, 5.194], [9.836, 11.968, 7.091], [3.706, 7.766, 11.973], [7.473, 8.6, 13.425], [4.79, 12.141, 11.246], [11.58, 3.845, 11.368], [7.27, 9.906, 0.99], [8.29, 4.213, 9.812], [4.015, 0.093, 2.13], [1.503, 12.14, 11.769], [2.203, 12.235, 5.696], [1.126, 4.986, 11.45]]}}, "notes_on_the_results": {"why_null": "Values of youngs_modulus_gpa, bulk_modulus_gpa and shear_modulus_gpa that aren't known to be sound are left out."}, "run_times": ["melt and quench on a learned NEP in LAMMPS, and an anneal on PET-MAD-S 1.6, of which only 4 hot melts are used here, 6 runs (97 to 103 atoms): 756 to 872 s each on 4 vCPUs (AMD EPYC, Intel Xeon).", "r²SCAN+rVV10 dynamics in the DFT code, for one of a quench's four stages, 16 runs (97 to 103 atoms): 190 to 252 s each on one H100.", "r²SCAN+rVV10 relaxation, 4 runs (97 to 103 atoms): 96 to 285 s each on 8 vCPUs (AMD EPYC, Intel Xeon).", "r²SCAN optical spectrum and HSE06 levels in the DFT code, 4 runs (97 to 103 atoms): 110 to 209 s each on 16 vCPUs (AMD EPYC, Intel Xeon).", "r²SCAN+rVV10 elastic constants in the DFT code, with the ions' moves proposed by the learned potential PET-MAD-S 1.6, 4 runs (97 to 103 atoms): 225 to 525 s each on 16 vCPUs (AMD EPYC, Intel Xeon).", "r²SCAN response to a field in the DFT code, 4 runs (97 to 103 atoms): 20 to 30 s each on one H100.", "r²SCAN+rVV10 force constants in the DFT code, along moves proposed by the learned potential PET-MAD-S 1.6, 4 runs (97 to 103 atoms): 152 to 225 s each on 16 vCPUs (AMD EPYC, Intel Xeon)."]}